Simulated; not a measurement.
{"formula": "SrPd2As2", "space_group": "I4/mmm", "property": "surface energy and work function", "of": {"face": "(1 0 1)", "termination": "half a plane of Sr, with Pd at 1.01 Å beneath it as cut"}, "method": {"name": "r²SCAN on a slab", "program": "dft", "known_error": "In our r²SCAN tests, work functions were 0.2 eV too low on average and up to 0.7 (37 faces of 16 crystals), and five elements' mean surface energies within 21% of measurement; compounds' are untested."}, "notes": ["The surface stress is rough: in our test on one face of a metal, it went from 0.8 to 1.9 N/m with the mesh and the thickness.", "The cut leaves half of one plane on each side, and a face that ends in a whole plane can have very different values.", "The cut breaks 16.3 Sr–As (3.36 Å), 8.1 Pd–As (2.55 Å) and 8.1 Pd–Pd (3.11 Å) bonds per nm², for the two new faces together.", "The slab is bare and stoichiometric. A learned potential (PET-OMat) chose its cut and starting positions, from which r²SCAN relaxed it, with its middle held. A reconstruction may have been missed, and no other thickness was tried."], "values": {"surface_energy_J_per_m2": 0.83, "work_function_eV": 2.52, "tensile_surface_stress_averaged_over_directions_N_per_m": 0.9, "outer_atoms_move_out_from_slab_middle_A": {"Sr": -0.27}}, "structure": {"cell": {"a": 4.395, "c": 10.291}, "sites": [["Sr", "2a", 0, 0, 0], ["Pd", "4d", 0, 0.5, 0.25], ["As", "4e", 0, 0, 0.3766]], "relaxed_in": "r²SCAN", "starting_structure": "a calculated one from the Materials Project", "slab": {"atoms": 40, "thickness_A": 16.2, "surface_cell": {"a": 6.01, "b": 8.65, "gamma": 108.9}}}, "ground_state": {"method": "r²SCAN", "program": "dft", "energy_above_hull_meV_per_atom": 1, "magnetic_order": "none"}, "notes_on_the_results": {"notes": ["Another cut of this face gives 0.82 J/m²."]}, "run_times": {"this_property": ["The learned potential PET-OMat, first guess at the structure, which DFT may not use (5 atoms): 8 s on 4 vCPUs (Intel Xeon).", "The learned potential PET-OMat, screening and relaxations of candidate slabs, 3 runs (at most 112 atoms): from 46 s (1 face) to 3.5 min (13 faces) on 16 vCPUs (AMD EPYC), summing to 5.2 min.", "r²SCAN relaxation in a fixed cell, 5 runs (cell with vacuum): from 20 s (15 atoms, 81 k-points, 5 steps) to 89 s (30 atoms, 45 k-points, 6 steps) on 16 vCPUs (AMD EPYC), summing to 4.5 min.", "r²SCAN single point, 6 runs: from 25 s (10 atoms, 1,183 k-points) to 1.9 min (40 atoms, 63 k-points, cell with vacuum) on 16 vCPUs (AMD EPYC), summing to 6.2 min.", "r²SCAN single point, 4 runs: from 22 s (5 atoms, 13×13×13 k-mesh) to 85 s (15 atoms, 169 k-points, cell with vacuum) on 4 vCPUs (AMD EPYC), summing to 4.0 min.", "Together these used 4.5 vCPU-hours.", "These runs were for 5 cuts of its faces together."]}}